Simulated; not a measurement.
{"formula": "RbTl2Rh3F12", "space_group": "R-3m", "property": "effective masses", "method": {"name": "r²SCAN without spin–orbit coupling or phonons, as the bare bands' conductivity masses, averaged over each edge's carriers at 300 K", "program": "The DFT code and BoltzTraP2 26.3.1"}, "notes": ["A carrier's mass is the harmonic mean over directions.", "The distance to the next band is the least at one k-point, among the states within 0.1 eV of the edge.", "Spin–orbit coupling on its heavy atoms can change the masses markedly.", "Values are capped at 50 mₑ. A heavier mass is only rough, and the interpolation's noise can make it far too light.", "The remaining notes are on the crystal's structure and ground state.", "In our tests on compounds of Rh, Ir, Pd, Pt or Au with oxygen or a halogen, the gap in r²SCAN was typically 30 to 50% narrower than HSE06's, which may itself be too wide."], "caution": "Some of these results are doubtful; see the notes after them.", "structure": {"cell": {"a": 7.377, "c": 18.609}, "sites": [["Rb", "3a", 0, 0, 0], ["Tl", "6c", 0, 0, 0.3687], ["Rh", "9d", 0.5, 0, 0.5], ["F", "18h", 0.1323, 0.8677, 0.1434], ["F", "18h", 0.1356, 0.8644, 0.7299]], "relaxed_in": "r²SCAN", "starting_structure": "a calculated one from the Alexandria database"}, "values": {"electron_mass_mₑ": 3.8, "electron_masses_by_direction_mₑ": {"in the ab plane": 2.7, "along c": 27}, "electron_density_of_states_mass_mₑ": 7.1, "effective_density_of_conduction_states_at_300_K_per_cm3": 4.8e+20, "conduction_bottom_at": "Γ", "distance_to_the_next_conduction_band_eV": 0.0, "hole_mass_mₑ": 7.7, "hole_masses_by_direction_mₑ": {"in the ab plane": 5.3, "along c": "over 50"}, "hole_density_of_states_mass_mₑ": 8.5, "effective_density_of_valence_states_at_300_K_per_cm3": 6.2e+20, "valence_top_at": "Γ", "distance_to_the_next_valence_band_eV": 0.05}, "ground_state": {"method": "r²SCAN", "program": "dft", "energy_above_hull_meV_per_atom": 6, "magnetic_order": "none"}, "notes_on_the_results": {"notes": ["Two bands meet at the conduction bottom, to within 5 meV.", "Holes, whose edge lies at Γ: 5.32 mₑ in the ab plane and 75 along c, with a harmonic mean of 7.71. Their density-of-states mass, with all bands and valleys, is 8.46 mₑ. At the edge's own wavevector, the next band lies 0.18 eV lower. Among the states within 0.1 eV of the edge, that vertical distance falls to about 0.05 eV.", "The gap of these bands, 1.44 eV, is well under HSE06's with spin–orbit coupling, 3.13, but HSE06 can overstate the gaps of such compounds, so either may be the nearer."], "on_the_method": {"known_error": "We have no test on bands as narrow as its electrons' and holes', whose masses depend strongly on the functional, and whose real carriers often hop as small polarons."}}, "run_times": {"this_property": ["r²SCAN single point with band energies, 2 runs (18 atoms, 3×3×3 k-mesh): 9 s (bands at 1 k-point) and 11 s (bands at 32 k-points) on 4 vCPUs (Intel Xeon).", "r²SCAN single point with band energies, 4 runs (18 atoms, 3×3×3 k-mesh): from 7 s (bands at 93 k-points) to 20 s (bands at 320 k-points) on 16 vCPUs (Intel Xeon), summing to 49 s.", "BoltzTraP2, band interpolation and Boltzmann transport (18 atoms, 9 bands, 282 irreducible k-points): 3 s on 4 vCPUs (AMD EPYC).", "Together these used 15 vCPU-minutes."]}}